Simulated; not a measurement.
{"material": "NaTa₀.₂₅Sb₀.₇₅O₃/K₀.₅Ag₀.₅TaO₃ on NaTa₀.₂₅Sb₀.₇₅O₃(001)", "family": "junctions of perovskite oxides", "design": {"substrate": "NaTa0.25Sb0.75O3", "face": "001", "first": "NaTa0.25Sb0.75O3", "second": "K0.5Ag0.5TaO3"}, "junction": "NaTa₀.₂₅Sb₀.₇₅O₃/K₀.₅Ag₀.₅TaO₃ on NaTa₀.₂₅Sb₀.₇₅O₃(001)", "structure": "perovskite", "substrate": "NaTa₀.₂₅Sb₀.₇₅O₃", "face": "(001)", "method": {"program": "dft", "version": "0.2.0 for most permittivities and relaxations of superlattices", "settings": "PAW at 520 eV. Each layer is relaxed in r²SCAN as a strained bulk crystal. Its band edges are those of a dielectric-dependent hybrid, which is PBE0 with its share of exact exchange set once to the inverse of the layer's electronic permittivity in r²SCAN. r²SCAN adds the shifts from a finer k-mesh and from spin–orbit coupling. The potentials at the atoms of an r²SCAN superlattice line up the two layers, whose middles are held while the interfaces relax, and the barriers are the mean of its two interfaces'."}, "check_against_measurements": {"summary": "The barrier for holes was compared with five measured junctions (Schafranek et al., 2011; Treske et al., 2015; Baniecki et al., 2017; Kim et al., 2019; Hoffmann et al., 2026), which are too few for a verdict. Two of the five are photoemission values that their authors think 0.3 and 0.4 eV too small, and two more junctions were left out since laboratories disagree. Its mean error was 0.58 eV in a value, more than the measured values' mean size of 0.34 eV, and 0.43 eV in a change between two junctions, which beats predicting no change (0.73 eV) only through one of the five. Two barriers calculated as 1.1 eV were measured as 0.16 and 0.30 eV, and one calculated as −0.54 eV as 0.15 eV. HSE06, which hadn't been chosen beforehand, did better on the same five, with 0.37 eV in a value and 0.16 eV in a change. The barrier for electrons did worse than predicting no change, with a mean error of 1.2 eV on six junctions, whose values were derived from valence offsets and gaps, or from tunnelling fits that their authors call underestimates (Kim et al., 2017 and 2019; Cho et al., 2021). Alloys and the gaps are unchecked.", "properties": {"barrier for holes": {"bar": "missed, with too few cases, an error in a change of 0.43 eV, against a bar of 0.35 and 0.73 for predicting no change, and an error in a value of 0.58 eV, against a bar of 0.17", "least_change_taken_as_resolved": "0.75 eV"}}, "failed": {"barrier for electrons": "an error in a change of 0.83 eV, against a bar of 0.13 and 0.27 for predicting no change"}}, "warnings": "An alloy is one small ordered cell, the interfaces are undoped, and the atoms don't vibrate. Whether a layer could be grown, or would relax its strain, separate or take another structure, is untested. Each bulk layer keeps a centre of inversion, so a ferroelectric is calculated unpolarised. The superlattice's free planes can polarise. In five junctions with a titanate, barring their moves in the plane changed the r²SCAN line-up by up to 0.05 eV. Relaxed in the DFT code's r²SCAN, eleven alloys' lattice constants lay from 0.1% below to 0.8% above the interpolated ones, so an alloy's strains can be out by that much. Two B cations in equal amounts are in rock-salt order, whose gap may be far from a random alloy's. The layers share an AO plane at one interface and a BO₂ plane at the other, and the barriers are the mean of the two. Those planes leave no charge even where the cations' valences differ, so any electron gas is left out.", "definitions": "The barrier for electrons is the second layer's conduction edge less the first's, and that for holes is the first's valence edge less the second's. Of the four methods, the last is the result, and the only one that the check against measurements speaks of. The substrate only sets the lattice in the plane. Strain is positive under tension, against a lattice that in an alloy is interpolated linearly between calculated ones.", "barriers_from_the_first_layer_into_the_second_eV": {"r²SCAN": {"electrons": 0.058, "holes": -0.79}, "HSE06": {"electrons": 0.143, "holes": -0.819}, "dielectric-dependent hybrid": {"electrons": -0.029, "holes": -1.262}, "that hybrid with spin–orbit coupling": {"electrons": -0.136, "holes": -1.302}}, "calculated_alignment": "straddling (type I)", "layers": [{"material": "NaTa₀.₂₅Sb₀.₇₅O₃", "is_an_ordered_model_of_an_alloy": true, "strains_along_the_cell_vectors_in_the_plane_percent": [0.0, 0.0], "principal_strains_in_the_plane_percent": [0.0, 0.0], "strain_along_the_growth_percent": 0.11, "mean_bonds_A": {"Ta–O": 1.975, "Sb–O": 1.978}, "mean_B_O_B_angles_degrees": {"in the plane": 153.3, "across the plane": 153.9}, "electronic_permittivity_r2scan": 3.95, "share_of_exact_exchange": 0.253, "orbitals_of_the_edges_r2scan": {"valence": {"O 2p": 0.998}, "conduction": {"O 2s": 0.198, "O 2p": 0.333, "Ta 6s": 0.019, "Ta 5d": 0.01, "Sb 5s": 0.376, "Na 3s": 0.06}}, "gap_eV": {"r²SCAN": 2.916, "HSE06": 3.915, "dielectric-dependent hybrid": 4.692, "that hybrid with spin–orbit coupling": 4.698}, "structure_before_relaxing_A": {"symbols": ["O", "O", "O", "O", "O", "O", "O", "O", "O", "O", "O", "O", "Ta", "Sb", "Sb", "Sb", "Na", "Na", "Na", "Na"], "cell": [[5.442, 0.0, 0.0], [0.0, 5.442, 0.0], [0.0, 0.0, 7.696]], "positions": [[1.22445, 1.49655, -0.192404], [3.94545, 1.22445, 0.192404], [1.49655, 4.21755, -0.192404], [4.21755, 3.94545, 0.192404], [0.272095, 0.0, 1.924], [2.448905, 2.721, 1.924], [1.22445, 1.49655, 4.040404], [3.94545, 1.22445, 3.655596], [1.49655, 4.21755, 4.040404], [4.21755, 3.94545, 3.655596], [-0.272095, 0.0, 5.772], [2.993095, 2.721, 5.772], [0.0, 0.0, 0.0], [2.721, 2.721, 0.0], [0.0, 0.0, 3.848], [2.721, 2.721, 3.848], [2.721, 0.0, 1.924], [0.0, 2.721, 1.924], [2.721, 0.0, 5.772], [0.0, 2.721, 5.772]]}, "structure_after_relaxing_A": {"symbols": ["O", "O", "O", "O", "O", "O", "O", "O", "O", "O", "O", "O", "Ta", "Sb", "Sb", "Sb", "Na", "Na", "Na", "Na"], "cell": [[5.442, 0.0, 0.0], [0.0, 5.442, 0.0], [-0.002363, 0.013284, 7.704389]], "positions": [[1.141465, 1.591994, 7.413774], [3.857589, 1.146168, 0.296271], [1.582049, 4.309116, 7.408118], [4.298172, 3.86329, 0.290614], [0.407038, 0.08721, 1.931652], [2.258459, 2.843909, 1.929374], [1.108168, 1.61334, 4.182651], [3.828134, 1.123933, 3.50686], [1.611504, 4.331351, 4.197529], [4.331469, 3.841944, 3.521738], [5.032599, -0.073926, 5.772736], [3.181178, 2.611375, 5.775015], [-0.0, -0.0, 0.0], [2.721, 2.721, 0.0], [-0.001181, 0.006642, 3.852194], [2.719819, 2.727642, 3.852194], [2.741958, -0.173879, 1.918118], [-0.039312, 2.549526, 1.922262], [2.697679, 0.187163, 5.786271], [0.03695, 2.905758, 5.782126]]}}, {"material": "K₀.₅Ag₀.₅TaO₃", "is_an_ordered_model_of_an_alloy": true, "strains_along_the_cell_vectors_in_the_plane_percent": [-2.79, -2.79], "principal_strains_in_the_plane_percent": [-2.79, -2.79], "strain_along_the_growth_percent": 1.58, "mean_bonds_A": {"Ta–O": 1.973}, "mean_B_O_B_angles_degrees": {"in the plane": 161.5, "across the plane": 169.0}, "electronic_permittivity_r2scan": 5.41, "share_of_exact_exchange": 0.185, "orbitals_of_the_edges_r2scan": {"valence": {"O 2p": 0.469, "Ag 4d": 0.53}, "conduction": {"O 2p": 0.013, "Ta 5d": 0.962, "Ag 4d": 0.025}}, "gap_eV": {"r²SCAN": 2.184, "HSE06": 3.24, "dielectric-dependent hybrid": 3.401, "that hybrid with spin–orbit coupling": 3.259}, "structure_before_relaxing_A": {"symbols": ["O", "O", "O", "O", "O", "O", "O", "O", "O", "O", "O", "O", "Ta", "Ta", "Ta", "Ta", "K", "Ag", "K", "Ag"], "cell": [[5.442, 0.0, 0.0], [0.0, 5.442, 0.0], [0.0, 0.0, 8.052398]], "positions": [[1.22445, 1.49655, -0.201304], [3.94545, 1.22445, 0.201304], [1.49655, 4.21755, -0.201304], [4.21755, 3.94545, 0.201304], [0.272108, 0.0, 2.0131], [2.448892, 2.721, 2.0131], [1.22445, 1.49655, 4.227503], [3.94545, 1.22445, 3.824895], [1.49655, 4.21755, 4.227503], [4.21755, 3.94545, 3.824895], [-0.272108, 0.0, 6.039299], [2.993108, 2.721, 6.039299], [0.0, 0.0, 0.0], [2.721, 2.721, 0.0], [0.0, 0.0, 4.026199], [2.721, 2.721, 4.026199], [2.721, 0.0, 2.0131], [0.0, 2.721, 2.0131], [2.721, 0.0, 6.039299], [0.0, 2.721, 6.039299]]}, "structure_after_relaxing_A": {"symbols": ["O", "O", "O", "O", "O", "O", "O", "O", "O", "O", "O", "O", "Ta", "Ta", "Ta", "Ta", "K", "Ag", "K", "Ag"], "cell": [[5.442, 0.0, 0.0], [0.0, 5.442, 0.0], [0.0, 0.0, 8.04237]], "positions": [[1.166733, 1.554268, 7.827509], [3.883747, 1.162747, 3e-05], [1.558253, 4.279253, 8.04234], [4.275267, 3.887732, 0.21486], [0.098507, 0.166884, 2.010592], [2.554079, 2.622527, 2.010592], [1.166733, 1.554268, 4.236045], [3.883747, 1.162747, 4.021155], [1.558253, 4.279253, 4.021215], [4.275267, 3.887732, 3.806325], [5.343493, -0.166884, 6.031777], [2.887921, 2.819473, 6.031777], [0.0, 0.0, -0.0], [2.721, 2.721, -0.0], [0.0, 0.0, 4.021185], [2.721, 2.721, 4.021185], [2.762112, -0.041111, 2.010592], [0.02888, 2.692099, 2.010592], [2.679888, 0.041111, 6.031777], [-0.02888, 2.749901, 6.031777]]}}], "superlattice": {"thicknesses_A": {"K₀.₅Ag₀.₅TaO₃": 22.1, "NaTa₀.₂₅Sb₀.₇₅O₃": 25.0}, "atoms_held": [1, 3, 6, 8, 11, 14, 17, 20, 23, 26, 29, 31, 34, 36, 39, 42, 45, 48, 51, 53, 56, 59, 63, 66, 70, 73, 76, 79, 82, 85, 89, 92, 95, 98, 102, 105, 108, 111, 115, 118], "structure_before_relaxing_A": {"symbols": ["O", "O", "O", "O", "O", "O", "O", "O", "O", "O", "O", "O", "O", "O", "O", "O", "O", "O", "O", "O", "O", "O", "O", "O", "O", "O", "O", "O", "O", "O", "O", "O", "O", "Ta", "Ta", "Ta", "Ta", "Ta", "Ta", "Ta", "Ta", "Ta", "Ta", "Ta", "K", "K", "K", "Ag", "Ag", "Ag", "K", "K", "Ag", "Ag", "Ag", "O", "O", "O", "O", "O", "O", "O", "O", "O", "O", "O", "O", "O", "O", "O", "O", "O", "O", "O", "O", "O", "O", "O", "O", "O", "O", "O", "O", "O", "O", "O", "O", "O", "O", "O", "O", "O", "O", "O", "Ta", "Ta", "Ta", "Sb", "Sb", "Sb", "Sb", "Sb", "Sb", "Sb", "Sb", "Sb", "Sb", "Na", "Na", "Na", "Na", "Na", "Na", "Na", "Na", "Na", "Na", "Na", "Na", "Na"], "cell": [[5.442, 0.0, 0.0], [0.0, 5.442, 0.0], [-0.00768, 0.043173, 47.155782]], "positions": [[1.159053, 1.597441, 46.940921], [1.166733, 1.554268, 7.827509], [1.166733, 1.554268, 15.869879], [3.883747, 1.162747, 8.0424], [3.883747, 1.162747, 16.08477], [1.550573, 4.322426, 47.155752], [1.558253, 4.279253, 8.04234], [1.558253, 4.279253, 16.08471], [4.275267, 3.887732, 8.25723], [4.275267, 3.887732, 16.2996], [0.098507, 0.166884, 2.010592], [0.098507, 0.166884, 10.052962], [0.098507, 0.166884, 18.095332], [2.554079, 2.622527, 2.010592], [2.554079, 2.622527, 10.052962], [2.554079, 2.622527, 18.095332], [1.166733, 1.554268, 4.236045], [1.166733, 1.554268, 12.278415], [1.166733, 1.554268, 20.320785], [3.883747, 1.162747, 4.021155], [3.883747, 1.162747, 12.063525], [3.883747, 1.162747, 20.105895], [1.558253, 4.279253, 4.021215], [1.558253, 4.279253, 12.063585], [1.558253, 4.279253, 20.105955], [4.275267, 3.887732, 3.806325], [4.275267, 3.887732, 11.848695], [4.275267, 3.887732, 19.891065], [5.343493, 5.275116, 6.031777], [5.343493, 5.275116, 14.074147], [2.887921, 2.819473, 6.031777], [2.887921, 2.819473, 14.074147], [2.887921, 2.819473, 22.116517], [-0.0, 0.0, 0.0], [-0.0, 5.442, 8.04237], [-0.0, 5.442, 16.08474], [2.721, 2.721, 8.04237], [2.721, 2.721, 16.08474], [-0.0, 5.442, 4.021185], [-0.0, 5.442, 12.063555], [-0.0, 5.442, 20.105925], [2.721, 2.721, 4.021185], [2.721, 2.721, 12.063555], [2.721, 2.721, 20.105925], [2.762112, 5.400889, 2.010592], [2.762112, 5.400889, 10.052962], [2.762112, 5.400889, 18.095332], [0.02888, 2.692099, 2.010592], [0.02888, 2.692099, 10.052962], [0.02888, 2.692099, 18.095332], [2.679888, 0.041111, 6.031777], [2.679888, 0.041111, 14.074147], [5.41312, 2.749901, 6.031777], [5.41312, 2.749901, 14.074147], [5.41312, 2.749901, 22.116517], [1.143237, 1.582031, 23.752], [1.140874, 1.595315, 31.456389], [1.138511, 1.608599, 39.160778], [3.856998, 1.149489, 24.338886], [3.854635, 1.162773, 32.043275], [3.852272, 1.176057, 39.747664], [3.857589, 1.146168, 0.296271], [1.583821, 4.299153, 23.746344], [1.581458, 4.312437, 31.450733], [1.579095, 4.325721, 39.155122], [4.297581, 3.866611, 24.333229], [4.295218, 3.879895, 32.037618], [4.292855, 3.893179, 39.742007], [4.298172, 3.86329, 0.290614], [0.406447, 0.090531, 25.974267], [0.404084, 0.103815, 33.678656], [0.401721, 0.117099, 41.383045], [2.257868, 2.84723, 25.971989], [2.255505, 2.860514, 33.676378], [2.253142, 2.873798, 41.380767], [1.107577, 1.616661, 28.225266], [1.105214, 1.629945, 35.929655], [1.102851, 1.643229, 43.634044], [3.827543, 1.127254, 27.549475], [3.82518, 1.140538, 35.253864], [3.822817, 1.153822, 42.958253], [1.610913, 4.334672, 28.240144], [1.60855, 4.347956, 35.944533], [1.606187, 4.36124, 43.648922], [4.330878, 3.845265, 27.564353], [4.328515, 3.858549, 35.268742], [4.326152, 3.871833, 42.973131], [5.034371, 5.358111, 22.110962], [5.032008, 5.371395, 29.815351], [5.029645, 5.384679, 37.51974], [5.027282, 5.397963, 45.224129], [3.180587, 2.614696, 29.81763], [3.178224, 2.62798, 37.522019], [3.175861, 2.641264, 45.226408], [-0.000591, 5.445321, 24.042615], [-0.002954, 5.458605, 31.747004], [-0.005317, 5.471889, 39.451393], [2.720409, 2.724321, 24.042615], [2.718046, 2.737605, 31.747004], [2.715683, 2.750889, 39.451393], [2.721, 2.721, 0.0], [-0.001772, 5.451963, 27.894809], [-0.004135, 5.465247, 35.599198], [-0.006498, 5.478531, 43.303587], [2.719228, 2.730963, 27.894809], [2.716865, 2.744247, 35.599198], [2.714502, 2.757531, 43.303587], [2.741367, 5.271442, 25.960733], [2.739004, 5.284726, 33.665122], [2.736641, 5.29801, 41.369511], [5.402097, 2.552847, 25.964877], [5.399734, 2.566131, 33.669266], [5.397371, 2.579415, 41.373655], [2.699451, 0.1772, 22.124497], [2.697088, 0.190484, 29.828886], [2.694725, 0.203768, 37.533275], [2.692362, 0.217052, 45.237664], [0.036359, 2.909079, 29.824741], [0.033996, 2.922363, 37.52913], [0.031633, 2.935647, 45.233519]]}, "structure_after_relaxing_A": {"symbols": ["O", "O", "O", "O", "O", "O", "O", "O", "O", "O", "O", "O", "O", "O", "O", "O", "O", "O", "O", "O", "O", "O", "O", "O", "O", "O", "O", "O", "O", "O", "O", "O", "O", "Ta", "Ta", "Ta", "Ta", "Ta", "Ta", "Ta", "Ta", "Ta", "Ta", "Ta", "K", "K", "K", "Ag", "Ag", "Ag", "K", "K", "Ag", "Ag", "Ag", "O", "O", "O", "O", "O", "O", "O", "O", "O", "O", "O", "O", "O", "O", "O", "O", "O", "O", "O", "O", "O", "O", "O", "O", "O", "O", "O", "O", "O", "O", "O", "O", "O", "O", "O", "O", "O", "O", "O", "Ta", "Ta", "Ta", "Sb", "Sb", "Sb", "Sb", "Sb", "Sb", "Sb", "Sb", "Sb", "Sb", "Na", "Na", "Na", "Na", "Na", "Na", "Na", "Na", "Na", "Na", "Na", "Na", "Na"], "cell": [[5.442, 0.0, 0.0], [0.0, 5.442, 0.0], [-0.00768, 0.043173, 47.155782]], "positions": [[1.186709, 1.58182, 46.901589], [1.166733, 1.554268, 7.827509], [1.163317, 1.554979, 15.858886], [3.883747, 1.162747, 8.0424], [3.881128, 1.16635, 16.100757], [1.578814, 4.324434, 46.972913], [1.558253, 4.279253, 8.04234], [1.554494, 4.279193, 16.077652], [4.275267, 3.887732, 8.25723], [4.265242, 3.892767, 16.295399], [0.142515, 0.132768, 2.023232], [0.098507, 0.166884, 10.052962], [0.118247, 0.158178, 18.090076], [2.47743, 2.646554, 2.009733], [2.554079, 2.622527, 10.052962], [2.523219, 2.638953, 18.102121], [1.161878, 1.551957, 4.25622], [1.166733, 1.554268, 12.278415], [1.17693, 1.542725, 20.313927], [3.884499, 1.169374, 3.99276], [3.883747, 1.162747, 12.063525], [3.850741, 1.11309, 20.094144], [1.5518, 4.276945, 4.051333], [1.558253, 4.279253, 12.063585], [1.611194, 4.314155, 20.248325], [4.256045, 3.898321, 3.817724], [4.275267, 3.887732, 11.848695], [4.324863, 3.839242, 19.807248], [5.334505, 5.277845, 6.038093], [5.343493, 5.275116, 14.074147], [2.891533, 2.811523, 6.026553], [2.887921, 2.819473, 14.074147], [3.036213, 2.765923, 22.079474], [-0.001564, 0.013792, 0.016372], [0.0, 5.442, 8.04237], [-0.000597, 5.438705, 16.085713], [2.721, 2.721, 8.04237], [2.71728, 2.719853, 16.0828], [0.002792, 5.433898, 4.023396], [0.0, 5.442, 12.063555], [-0.008908, 5.436979, 20.10152], [2.714937, 2.715371, 4.025844], [2.721, 2.721, 12.063555], [2.733997, 2.721895, 20.10468], [2.750529, 5.374471, 2.012394], [2.762112, 5.400889, 10.052962], [2.752601, 5.391391, 18.100894], [0.018161, 2.668261, 2.036003], [0.02888, 2.692099, 10.052962], [0.03785, 2.672306, 18.074802], [2.683819, 0.041474, 6.031474], [2.679888, 0.041111, 14.074147], [5.409984, 2.751125, 6.036554], [5.41312, 2.749901, 14.074147], [5.455876, 2.78784, 22.055175], [1.149956, 1.598182, 23.749272], [1.140874, 1.595315, 31.456389], [1.138492, 1.610333, 39.156499], [3.861885, 1.147073, 24.245208], [3.854635, 1.162773, 32.043275], [3.850587, 1.174503, 39.745723], [3.883294, 1.149913, 0.100235], [1.646952, 4.355505, 23.831907], [1.581458, 4.312437, 31.450733], [1.580807, 4.327021, 39.16152], [4.309792, 3.87567, 24.360755], [4.295218, 3.879895, 32.037618], [4.295758, 3.892637, 39.741727], [4.3204, 3.844715, 0.290583], [0.389807, 0.118174, 25.972069], [0.404084, 0.103815, 33.678656], [0.39534, 0.134391, 41.382259], [2.278218, 2.808601, 25.970477], [2.255505, 2.860514, 33.676378], [2.261169, 2.857541, 41.380045], [1.109529, 1.618743, 28.230319], [1.105214, 1.629945, 35.929655], [1.099685, 1.655551, 43.642728], [3.825683, 1.121685, 27.558066], [3.82518, 1.140538, 35.253864], [3.819101, 1.147607, 43.008064], [1.618116, 4.337923, 28.220991], [1.60855, 4.347956, 35.944533], [1.628067, 4.384072, 43.610887], [4.338713, 3.840608, 27.563951], [4.328515, 3.858549, 35.268742], [4.335323, 3.871366, 42.965212], [5.173474, 5.299656, 22.071782], [5.036588, 5.367665, 29.814584], [5.029645, 5.384679, 37.51974], [5.089671, 5.352722, 45.23219], [3.181648, 2.619384, 29.818783], [3.178224, 2.62798, 37.522019], [3.138929, 2.729121, 45.229063], [0.017631, 5.425959, 24.030731], [-0.002954, 5.458605, 31.747004], [-0.004921, 5.474115, 39.451109], [2.731814, 2.734611, 24.039696], [2.718046, 2.737605, 31.747004], [2.717464, 2.751114, 39.450488], [2.736332, 2.721306, 0.017899], [4.2e-05, 5.453453, 27.893185], [-0.004135, 5.465247, 35.599198], [0.003709, 5.477224, 43.305077], [2.724812, 2.729423, 27.896024], [2.716865, 2.744247, 35.599198], [2.715603, 2.765498, 43.304029], [2.74156, 5.28848, 25.945226], [2.739004, 5.284726, 33.665122], [2.739373, 5.305134, 41.381762], [5.417836, 2.54715, 25.97051], [5.399734, 2.566131, 33.669266], [5.403696, 2.581662, 41.371289], [2.724035, 0.101065, 22.067961], [2.697951, 0.188454, 29.82488], [2.694725, 0.203768, 37.533275], [2.716107, 0.195817, 45.239816], [0.037102, 2.909964, 29.825773], [0.033996, 2.922363, 37.52913], [0.018716, 2.91241, 45.262222]]}}, "run_times": ["r²SCAN relaxation of a strained layer in the DFT code, 4 runs (20 atoms): 39 to 49 s each on 16 vCPUs (Intel Xeon).", "r²SCAN bands and permittivity of a strained layer in the DFT code, 2 runs (20 atoms): 89 to 126 s each on 16 vCPUs (AMD EPYC, Intel Xeon).", "r²SCAN, HSE06, dielectric-dependent hybrid and spin–orbit levels of a strained layer in the DFT code, 2 runs (20 atoms): 88 to 168 s each on 16 vCPUs (AMD EPYC, Intel Xeon).", "r²SCAN relaxation of the superlattice (120 atoms): 222 s on 16 vCPUs (Intel Xeon)."]}